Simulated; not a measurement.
{"material": "amorphous SiO₂/largely crystalline HfO₂ with an oxide layer of 75% Sn and 25% C", "family": "dipole layers between amorphous silica and largely crystalline hafnia", "design": {"dopant": "C", "codopant": "Sn", "share": 75}, "added_cations_1e14_per_cm2": {"C": 1.81, "Sn": 5.44}, "method": "Learned potentials made this structure. NEP89 quenched the two films, and PET-MAD relaxed them, and then, with every mass set to 25 u, melted the middle of the stack at 5000 K, held it at 3200 K for 4.5 ps, cooled it to 1400 K in 9 ps and then to 100 K, and relaxed it. r²SCAN at 500 eV (PAW, Γ point, dipole correction) then relaxed it for up to 12 steps, towards 0.12 eV/Å. Atoms tagged 0 stayed where the potentials put them, and those tagged 2 moved as one body. The undoped stacks' and crystalline oxides' values were calculated beforehand in the DFT code, with the same PAW files. A threshold shift is the vacuum step of a blank, which is the same stack with a layer of HfO₂, less this stack's. In trials with C alone, no chain of bonds joined the silica to the hafnia in 12 of 16 cells. The shift of such a cell is that of two separate faces with the oxide between them, and not of a bonded gate stack. About half of the carbon was free CO₂.", "check_against_measurements": "This method missed its check: for six elements, differences between mean shifts were 0.32 V off, where 0.25 was allowed and predicting no change gives 0.44. That supports a large change's direction, and not its size. The other quantities are unchecked. No measured shift was compared for C. No measured shift was compared for Sn.", "limits": "There is no silicon channel, gate metal or fixed charge, and the layer was put at the interface by hand. The potentials have no explicit long-range electrostatics. PET-MAD's energies favour large dipoles more than r²SCAN's do, so it probably exaggerates differences between layers. The slab's free faces can set its gap. The melt's height is fixed by an assumed volume for each oxide, which the added thickness mostly repeats.", "note": "This is one small glass. Its step scatters from glass to glass by 0.6 to 1.2 V, depending on the layer, so only the mean of many is a prediction. A state's shares are as the DFT code divides it among the atoms, and another division would give other shares.", "zero_of_the_shifts": "The blank only adds HfO₂ to HfO₂, which should shift nothing, yet its vacuum step lies 0.26 ± 0.05 V from that of the stack with no layer, for an unknown cause. So the zero of these shifts is unsure by about that much, and those from the blank were mostly more negative than the measured ones. This layer's mean shift is negative from the blank and positive from the stack with no layer, so the calculation doesn't show which way it moves a threshold.", "threshold_shift_of_all_cells_V": {"mean": -0.036, "standard_error": 0.083, "cells": 109, "mean_from_the_stack_with_no_layer": 0.243}, "r2SCAN": {"vacuum_step_hafnia_less_silica_eV": -1.901, "slab_gap_eV": 3.296, "highest_filled_state_shares": {"O": 0.94, "Si": 0.0, "Hf": 0.04, "Sn": 0.01, "C": 0.0}, "lowest_empty_state_shares": {"O": 0.57, "Si": 0.02, "Hf": 0.08, "Sn": 0.33, "C": 0.01}, "threshold_shift_V": 0.894, "largest_force_left_eV_per_angstrom": 0.098, "dopants": {"C": {"effective_coordination_number": 1.99, "oxygen_bond_angstrom": 1.162, "share_of_its_oxygens_on_Si": 0.0, "share_of_its_oxygens_on_Hf": 0.25}, "Sn": {"effective_coordination_number": 4.79, "oxygen_bond_angstrom": 2.027, "share_of_its_oxygens_on_Si": 0.26, "share_of_its_oxygens_on_Hf": 0.65}}, "Si_O_Si_bridges": 45, "oxygens_on_one_Si": 6, "O_O_bonds": 0}, "structure_from_the_learned_potentials": {"cell_angstrom": [10.5, 10.5, 30.0], "elements": "O Si O Si O O O O O O Si O Si O O O O Si O Si O O O Si O O Si O O O O Si Si Si O O Si O Si O O O O O O O Si Si Si O Si O Si Si O Si O O O O Si O Si Si O O O O O O Si O O Hf O O Hf Hf Hf Hf O Hf O O Hf O Hf Hf Hf Hf O Hf O O O Hf O O Hf Hf O O O O O O O O O O O Hf Hf O O O O O Hf O Hf Hf O Hf Hf O O O Hf O O O O O O O Hf O O O O O O O O O O O O Sn O O O O O C O Sn O Sn Sn C Sn O O Sn O O", "tags": "011100111010010010100100011001100000111000110001110100000111101111111011211212222112122221111221122112222122121211212221211211122221121111121211111111111111111111111111", "positions_angstrom": [[3.092, 1.121, 7.816], [0.878, 9.26, 10.569], [5.408, 5.839, 9.904], [6.106, 10.394, 10.565], [2.183, 6.984, 6.025], [3.866, 6.94, 8.065], [1.694, 2.068, 9.942], [0.047, 7.877, 10.385], [2.29, 5.171, 17.215], [9.058, 6.115, 8.734], [3.394, 10.068, 11.867], [5.565, 9.463, 7.658], [1.804, 0.98, 8.781], [0.378, 5.257, 10.426], [3.583, 2.873, 6.002], [0.832, 9.074, 6.663], [8.777, 1.952, 10.803], [8.568, 6.41, 7.224], [1.776, 9.95, 9.399], [7.041, 9.083, 8.219], [3.903, 4.361, 8.299], [0.956, 7.206, 14.919], [1.005, 6.893, 8.336], [4.42, 4.039, 6.785], [9.868, 6.897, 6.334], [4.347, 1.12, 15.058], [7.549, 9.855, 13.293], [9.535, 0.22, 5.655], [8.294, 2.97, 8.284], [0.387, 1.896, 12.31], [2.904, 1.117, 12.09], [8.001, 0.454, 6.188], [0.483, 0.132, 6.39], [3.167, 1.306, 6.211], [6.786, 10.088, 5.45], [8.024, 4.979, 6.601], [1.741, 5.2, 11.325], [7.443, 6.084, 11.694], [7.924, 6.653, 13.151], [7.524, 7.674, 7.466], [7.779, 2.079, 6.009], [0.487, 0.898, 7.837], [6.883, 9.148, 9.816], [9.441, 6.136, 13.504], [7.997, 10.326, 7.717], [5.934, 3.531, 6.991], [3.774, 6.914, 6.421], [7.636, 2.498, 9.788], [1.797, 2.182, 11.568], [2.06, 9.098, 11.691], [7.532, 3.424, 6.933], [1.502, 6.074, 12.677], [3.947, 5.738, 9.172], [5.308, 9.598, 6.061], [4.627, 8.132, 5.709], [0.841, 7.464, 6.812], [4.285, 0.281, 5.643], [6.499, 1.288, 9.783], [4.491, 10.131, 10.657], [10.206, 10.286, 10.948], [9.621, 1.006, 11.822], [4.343, 5.45, 5.957], [10.444, 6.514, 9.495], [6.255, 5.123, 11.102], [6.935, 3.8, 10.448], [0.702, 4.531, 14.713], [2.173, 3.725, 11.82], [2.869, 5.84, 10.364], [6.741, 10.091, 14.658], [1.712, 0.873, 5.578], [0.486, 5.949, 13.97], [4.106, 6.85, 14.823], [3.83, 3.17, 22.543], [6.658, 8.343, 19.33], [5.674, 10.203, 19.148], [9.031, 8.417, 24.498], [1.461, 1.486, 18.532], [10.328, 3.165, 24.126], [2.416, 8.418, 23.025], [5.08, 3.166, 24.128], [6.551, 10.166, 22.736], [6.616, 1.624, 19.168], [8.02, 3.203, 18.812], [9.08, 6.665, 22.54], [9.209, 10.145, 20.356], [9.03, 1.419, 24.498], [10.327, 6.665, 24.126], [10.329, 10.165, 24.127], [7.664, 1.416, 23.022], [1.523, 4.845, 19.053], [5.212, 8.48, 20.81], [3.947, 3.02, 20.466], [10.47, 8.591, 20.414], [9.08, 10.165, 22.54], [3.782, 8.419, 24.501], [6.856, 4.986, 18.566], [7.961, 1.404, 20.792], [3.781, 4.922, 24.502], [2.415, 4.919, 23.026], [4.072, 6.847, 20.522], [8.926, 9.153, 15.918], [0.972, 4.916, 24.548], [3.781, 1.419, 24.5], [9.031, 4.918, 24.499], [1.302, 6.668, 22.737], [8.133, 6.655, 18.795], [9.081, 3.166, 22.54], [6.224, 8.415, 24.546], [2.763, 2.999, 18.879], [6.553, 3.165, 22.737], [0.612, 6.7, 18.93], [5.079, 10.165, 24.127], [0.308, 8.919, 15.975], [1.333, 9.814, 14.606], [6.223, 1.416, 24.549], [6.924, 6.051, 14.294], [1.302, 3.166, 22.739], [1.302, 10.168, 22.738], [7.666, 4.916, 23.022], [0.046, 4.915, 20.632], [2.414, 1.417, 23.026], [9.428, 6.639, 20.353], [2.663, 8.399, 20.896], [7.664, 8.416, 23.023], [4.116, 10.259, 20.46], [5.72, 6.347, 19.562], [5.548, 3.471, 19.228], [3.83, 10.167, 22.542], [5.078, 6.665, 24.126], [6.551, 6.666, 22.735], [3.831, 6.669, 22.542], [7.997, 4.9, 20.797], [3.821, 3.895, 14.821], [0.973, 8.416, 24.55], [2.702, 10.3, 18.998], [10.418, 1.18, 19.903], [9.348, 3.232, 20.301], [4.05, 9.362, 13.174], [2.967, 4.98, 20.69], [0.973, 1.415, 24.55], [2.95, 8.482, 16.436], [6.223, 4.915, 24.548], [5.205, 1.479, 20.727], [0.594, 9.677, 17.788], [8.126, 9.765, 18.704], [8.962, 2.583, 15.504], [7.966, 8.354, 20.917], [0.261, 3.337, 18.714], [8.848, 0.357, 13.092], [1.591, 8.516, 19.111], [7.948, 8.279, 13.1], [5.212, 4.788, 12.308], [5.549, 5.51, 16.991], [6.054, 8.326, 17.266], [1.606, 2.045, 16.615], [8.503, 3.502, 16.013], [6.023, 2.434, 14.13], [4.346, 7.102, 16.917], [3.287, 7.253, 18.698], [7.221, 9.898, 16.578], [2.147, 3.773, 15.851], [5.186, 1.767, 14.597], [2.842, 8.504, 14.451], [2.682, 1.447, 20.951], [8.035, 4.458, 16.5], [5.136, 5.217, 14.231], [6.597, 10.371, 12.085], [6.781, 1.196, 17.208]]}, "structure_after_r2SCAN": {"cell_angstrom": [10.5, 10.5, 30.0], "elements": "O Si O Si O O O O O O Si O Si O O O O Si O Si O O O Si O O Si O O O O Si Si Si O O Si O Si O O O O O O O Si Si Si O Si O Si Si O Si O O O O Si O Si Si O O O O O O Si O O Hf O O Hf Hf Hf Hf O Hf O O Hf O Hf Hf Hf Hf O Hf O O O Hf O O Hf Hf O O O O O O O O O O O Hf Hf O O O O O Hf O Hf Hf O Hf Hf O O O Hf O O O O O O O Hf O O O O O O O O O O O O Sn O O O O O C O Sn O Sn Sn C Sn O O Sn O O", "tags": "011100111010010010100100011001100000111000110001110100000111101111111011211212222112122221111221122112222122121211212221211211122221121111121211111111111111111111111111", "positions_angstrom": [[3.092, 1.121, 7.816], [0.92, 9.281, 10.617], [5.411, 5.837, 9.893], [6.112, 10.511, 10.473], [2.183, 6.984, 6.025], [3.866, 6.94, 8.065], [1.667, 2.128, 9.886], [0.073, 7.915, 10.388], [2.448, 5.549, 16.905], [9.058, 6.115, 8.734], [3.457, 10.195, 11.789], [5.565, 9.463, 7.658], [1.804, 0.98, 8.781], [0.375, 5.3, 10.444], [3.583, 2.873, 6.002], [0.832, 9.074, 6.663], [8.814, 1.954, 10.717], [8.568, 6.41, 7.224], [1.8, 9.978, 9.44], [7.041, 9.083, 8.219], [3.903, 4.361, 8.299], [1.031, 7.498, 14.744], [1.005, 6.893, 8.336], [4.42, 4.039, 6.785], [9.868, 6.897, 6.334], [4.682, 1.589, 15.283], [7.546, 10.073, 13.176], [9.535, 0.22, 5.655], [8.294, 2.97, 8.284], [0.401, 2.049, 12.264], [2.905, 1.211, 11.992], [8.001, 0.454, 6.188], [0.483, 0.132, 6.39], [3.167, 1.306, 6.211], [6.786, 10.088, 5.45], [8.024, 4.979, 6.601], [1.762, 5.278, 11.304], [7.506, 6.255, 11.563], [7.975, 6.906, 12.987], [7.524, 7.674, 7.466], [7.779, 2.079, 6.009], [0.487, 0.898, 7.837], [6.893, 9.218, 9.813], [9.513, 6.45, 13.317], [7.997, 10.326, 7.717], [5.934, 3.531, 6.991], [3.774, 6.914, 6.421], [7.653, 2.558, 9.772], [1.805, 2.283, 11.501], [2.157, 9.124, 11.708], [7.532, 3.424, 6.933], [1.583, 6.218, 12.61], [3.947, 5.738, 9.172], [5.308, 9.598, 6.061], [4.627, 8.132, 5.709], [0.841, 7.464, 6.812], [4.285, 0.281, 5.643], [6.485, 1.394, 9.682], [4.504, 10.228, 10.549], [10.29, 10.321, 11.057], [9.668, 1.111, 11.797], [4.343, 5.45, 5.957], [10.438, 6.543, 9.497], [6.329, 5.211, 11.088], [7.026, 3.872, 10.474], [0.639, 4.825, 14.655], [2.217, 3.811, 11.782], [2.868, 5.912, 10.334], [6.718, 10.311, 14.529], [1.712, 0.873, 5.578], [0.511, 6.218, 13.848], [4.175, 7.1, 14.611], [4.096, 3.575, 22.206], [6.886, 8.693, 19.033], [5.938, 10.592, 18.848], [9.297, 8.821, 24.16], [1.7, 1.848, 18.302], [10.594, 3.57, 23.789], [2.682, 8.823, 22.688], [5.346, 3.571, 23.79], [6.817, 10.571, 22.398], [6.851, 2.041, 18.874], [8.256, 3.614, 18.49], [9.346, 7.07, 22.203], [9.463, 10.522, 20.012], [9.296, 1.823, 24.16], [10.593, 7.07, 23.788], [10.595, 10.57, 23.789], [7.931, 1.82, 22.685], [1.749, 5.252, 18.747], [5.45, 8.849, 20.483], [4.182, 3.433, 20.119], [10.729, 8.982, 20.117], [9.346, 10.569, 22.203], [4.048, 8.823, 24.164], [7.101, 5.368, 18.218], [8.198, 1.791, 20.46], [4.047, 5.327, 24.165], [2.681, 5.324, 22.689], [4.311, 7.222, 20.199], [9.06, 9.494, 15.674], [1.238, 5.321, 24.211], [4.047, 1.824, 24.163], [9.297, 5.322, 24.161], [1.568, 7.072, 22.4], [8.35, 7.039, 18.474], [9.347, 3.571, 22.202], [6.49, 8.82, 24.209], [2.998, 3.413, 18.544], [6.819, 3.57, 22.4], [0.808, 7.113, 18.591], [5.345, 10.57, 23.79], [0.431, 9.259, 15.795], [1.396, 10.094, 14.376], [6.489, 1.82, 24.211], [7.039, 6.358, 14.184], [1.568, 3.571, 22.401], [1.568, 10.573, 22.4], [7.932, 5.32, 22.685], [0.275, 5.334, 20.323], [2.68, 1.822, 22.689], [9.666, 7.047, 20.027], [2.915, 8.79, 20.558], [7.931, 8.821, 22.686], [4.37, 10.644, 20.126], [5.925, 6.707, 19.189], [5.786, 3.885, 18.902], [4.096, 10.572, 22.205], [5.344, 7.07, 23.789], [6.817, 7.07, 22.398], [4.097, 7.074, 22.205], [8.225, 5.304, 20.462], [3.83, 4.158, 14.591], [1.239, 8.821, 24.213], [2.968, 10.657, 18.661], [10.643, 1.605, 19.653], [9.595, 3.632, 19.979], [4.151, 9.605, 13.124], [3.201, 5.375, 20.384], [1.239, 1.82, 24.213], [3.032, 8.81, 16.212], [6.489, 5.32, 24.211], [5.428, 1.883, 20.394], [0.751, 10.132, 17.582], [8.357, 10.097, 18.379], [9.26, 2.868, 15.55], [8.221, 8.748, 20.592], [0.494, 3.741, 18.421], [8.845, 0.57, 13.073], [1.832, 8.903, 18.777], [7.956, 8.525, 12.905], [5.383, 4.901, 12.361], [5.69, 5.806, 16.584], [6.184, 8.646, 17.024], [1.745, 2.335, 16.382], [8.835, 3.873, 15.9], [6.308, 3.112, 14.606], [4.493, 7.463, 16.624], [3.469, 7.564, 18.403], [7.381, 10.244, 16.372], [2.2, 4.079, 15.63], [5.484, 2.343, 14.949], [2.834, 8.672, 14.22], [2.91, 1.847, 20.58], [8.386, 4.911, 16.229], [5.307, 5.425, 14.277], [6.6, 10.619, 11.986], [7.043, 1.579, 16.948]]}, "run_times": ["melt and quench of 2 cells with the learned potential PET-MAD, 64 runs (168 atoms): 2,251 to 5,944 s each on 4 vCPUs (AMD EPYC, Intel Xeon).", "r²SCAN relaxation, 119 runs (168 atoms): 182 to 920 s each on 16 vCPUs (AMD EPYC, Intel Xeon).", "HSE06 single point, 4 runs (168 atoms): 528 to 928 s each on 16 vCPUs (AMD EPYC, Intel Xeon)."]}